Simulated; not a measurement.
{"formula": "CoSnGe", "space_group": "F-43m", "property": "relaxed structure and formation energy", "method": {"name": "r²SCAN", "program": "dft", "known_error": "On alloys and other crystals with few anions or none in our tests, it missed measured formation enthalpies by 0.05 eV per atom and volumes by 1.5% on average. Its competing phases and elements may have used one too. Put on one zero, their energies agreed within 0.13 meV per atom in nine of ten, but about one magnetic run in fifty ended in another state."}, "notes": ["A learned potential took the relaxation's first steps, and DFT finished it. No distortion of lower symmetry was looked for, except any that an order of spins or orbitals brings, so the crystal may be unstable against one.", "The values with spin–orbit coupling rest on a further run, with no atom moved. All the others leave it out.", "The hull is built from a list of measured and predicted phases of these elements, in the same method. Most of those were relaxed by a learned potential and then loosely by DFT, which in a few left the potential's cell as it was.", "In our tests the cohesive energies of 22 transition metals missed by 0.4 eV per atom on average, and a compound carries its elements' errors in proportion.", "The states at the Fermi level are averaged over about 0.1 eV.", "Our list of phases has no other structure of this formula, so none was compared.", "r²SCAN puts the magnetic metals Cr, Fe and Co too low in energy beside many of their compounds, so one that has been made can seem unstable, most of all where that element is among its competing phases. In our tests, the formation energies of CoSb, Co₂P, Zr₂Co, HfCo₂, FeGe, FeSi and Cr₃Si lay about 0.1 to 0.2 eV per atom above measured ones, but those of Pt's alloys with Cr or Fe (CrPt₃, FePt, FePt₃ and Fe₃Pt) lay about as far below. r²SCAN puts grey tin, the reference for Sn, about 0.1 eV per atom too far below white tin, the metal (against the real difference in Mehl et al., arXiv:2010.07168). So a metal's formation energy can be about 0.1 eV too high for each Sn atom, as our fit to measured intermetallics also finds, with a wide scatter. That changes its energy above the hull only where elemental Sn is a competing phase."], "values": {"formation_energy_eV_per_atom": 0.076, "energy_above_hull_meV_per_atom": 145, "cohesive_energy_eV_per_atom": 3.88, "band_gap_eV": 0.0, "states_at_fermi_level_per_eV_per_atom": 0.48, "unenhanced_sommerfeld_coefficient_mJ_per_K2_per_mol_of_atoms": 1.13, "density_g_per_cm3": 8.13, "volume_Å3_per_atom": 17.04, "magnetic_order": "none", "formation_energy_with_spin_orbit_eV_per_atom": 0.076, "band_gap_with_spin_orbit_eV": 0.0, "states_at_fermi_level_with_spin_orbit_per_eV_per_atom": 0.48, "dimensions_of_bonding": 3, "is_polar": false, "nearest_neighbours_Å": {"Co–Ge": 2.55, "Co–Sn": 2.55}, "neighbours": {"Co": "4 Sn at 2.55 Å and 4 Ge at 2.55 Å", "Sn": "4 Co at 2.55 Å and 6 Ge at 2.95 Å", "Ge": "4 Co at 2.55 Å and 6 Sn at 2.95 Å"}, "lowest_mixture_of_other_formulas": [{"formula": "CoGe", "space_group": "Pnma", "share_of_atoms": 0.667, "formation_energy_eV_per_atom": -0.104, "structure_is_by_analogy": true}, {"formula": "Sn", "share_of_atoms": 0.333}], "energy_above_that_mixture_meV_per_atom": 145}, "structure": {"cell": {"a": 5.891}, "sites": [["Co", "4a", 0, 0, 0], ["Sn", "4c", 0.25, 0.25, 0.25], ["Ge", "4d", 0.75, 0.75, 0.75]], "relaxed_in": "r²SCAN", "before_relaxation": {"source": "a calculated one from the Alexandria database", "space_group": "F-43m", "cell": {"a": 5.952}, "sites": [["Co", "4a", 0, 0, 0], ["Sn", "4c", 0.25, 0.25, 0.25], ["Ge", "4d", 0.75, 0.75, 0.75]]}}, "notes_on_the_results": {"notes": ["The formation energy is relative to ferromagnetic fcc Co (lower in r²SCAN than its usual form), grey Sn and diamond Ge.", "No lower state came from starting with parallel or opposed spins."]}, "run_times": {"relaxation_and_ground_state": ["The learned potential PET-OMat, first guess at the structure, which DFT may not use (3 atoms): 14 s on 4 vCPUs (AMD EPYC).", "r²SCAN single point, 8 runs: from 3 s (3 atoms, 9×9×9 k-mesh, light settings) to 11 s (6 atoms, 432 k-points, spin-polarised, light settings) on 4 vCPUs, summing to 53 s.", "r²SCAN relaxation, 2 runs (3 atoms): 13 s (9×9×9 k-mesh, 5 steps) and 16 s (16×16×16 k-mesh, 4 steps) on 4 vCPUs (Intel Xeon).", "r²SCAN single point with band energies (3 atoms, 1,024 k-points, bands at 145 k-points): 11 s on 4 vCPUs (Intel Xeon Platinum 8488C).", "r²SCAN single point with density of states (3 atoms, 14×14×14 k-mesh): 10 s on 4 vCPUs (Intel Xeon Platinum 8488C).", "r²SCAN+SOC single point with density of states (3 atoms, 14×14×14 k-mesh): 38 s on 4 vCPUs (Intel Xeon Platinum 8175M).", "Together these used 10 vCPU-minutes."]}}